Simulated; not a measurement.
{"formula": "SrPdIn2Sn", "space_group": "I4mm", "property": "electric field gradients and quadrupole couplings", "method": {"name": "r²SCAN", "program": "our DFT code", "known_error": "In our tests on 74 crystals, 83 quadrupole couplings of various elements lay typically 10% from the measured ones, and within 25% four times in five, though small ones can be far off."}, "notes": ["The gradients are for atoms at rest. Vzz is the tensor's principal value of largest size. A coupling is the size of eQVzz/h, for the isotope's tabulated quadrupole moment Q (Stone, IAEA, INDC(NDS)-0833, 2021).", "Spin–orbit coupling is left out, which can move the gradients at and beside In and Sn. In our tests it moved some heavy elements' by next to nothing, and Bi's in Bi₂Se₃ by over half.", "The gradient at Pd is what is left of large parts that cancel. In our repeats of gradients over 0.3 × 10²¹ V/m² that passed our other checks, our DFT code's and VASP's sizes differed by over a quarter at 3 of 36 sites of Pd and 12 of 55 of Pt."], "caution": "Some of these results are doubtful; see the notes after them.", "values": {"sites": {"Sr": {"Vzz_1e21_V_per_m2": 3.95, "asymmetry": 0.0, "isotope": "87Sr", "quadrupole_coupling_size_MHz": 29.1, "highest_NQR_line_MHz": 4.86}, "Pd": {"Vzz_1e21_V_per_m2": -3.54, "asymmetry": 0.0, "isotope": "105Pd", "quadrupole_coupling_size_MHz": 56.5, "highest_NQR_line_MHz": 16.9}, "In": {"Vzz_1e21_V_per_m2": 8.85, "asymmetry": 0.05, "Vzz_axis": "at right angles to c", "isotope": "115In", "quadrupole_coupling_size_MHz": 165, "highest_NQR_line_MHz": 27.5}, "Sn": {"Vzz_1e21_V_per_m2": -3.48, "asymmetry": 0.0}}}, "structure": {"cell": {"a": 4.593, "c": 12.19}, "sites": [["Sr", "2a", 0, 0, 0], ["Pd", "2a", 0, 0, 0.3816], ["In", "4b", 0, 0.5, 0.2632], ["Sn", "2a", 0, 0, 0.5989]], "relaxed_in": "r²SCAN", "starting_structure": "a guess, made by putting other elements into another crystal's structure, and relaxing or resizing it with learned potentials"}, "ground_state": {"method": "r²SCAN", "program": "our DFT code", "energy_above_hull_meV_per_atom": 0, "magnetic_order": "none"}, "notes_on_the_results": {"notes": ["Among the atoms of In, Vzz lies along 2 different directions.", "By Löwdin's projections, In's p orbital along the axis of Vzz holds 0.59 electrons, and the two across it 0.71 each on average. These counts move charge from anions to cations, so they compare only between sites with like neighbours, and to about 0.03 electron. In our tests an imbalance of under 0.2 electron followed the gradient poorly.", "At Sr, Pd and Sn, a coarser mesh of k-points may change the gradient by up to a quarter, or by 0.04 × 10²¹ V/m² where it is small."]}, "run_times": {"this_property": ["Our DFT code, r²SCAN single point with electric field gradients, 2 runs (5 atoms): 21 s (1,600 k-points) and 35 s (3,087 k-points) on 4 vCPUs (AMD EPYC).", "Our DFT code, r²SCAN single point (5 atoms, 800 k-points): 17 s on 4 vCPUs (AMD EPYC).", "Together these used 4.9 vCPU-minutes."]}}